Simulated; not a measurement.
{"formula": "Li5Ce3S8", "space_group": "R-3m", "property": "relaxed structure and formation energy", "method": {"name": "r²SCAN", "program": "dft", "known_error": "On compounds other than oxides and halides in our tests, it missed measured formation enthalpies by 0.06 eV per atom and volumes by 1.6% on average. Its competing phases and elements may have used any of our builds. Put on one zero, their energies agreed within 0.13 meV per atom in nine of ten, but about one magnetic run in fifty ended in another state."}, "notes": ["A learned potential took the relaxation's first steps, and DFT finished it. No distortion of lower symmetry was looked for, except any that an order of spins or orbitals brings, so the crystal may be unstable against one.", "The hull is built from a list of measured and predicted phases of these elements, in the same method. Most of those were relaxed by a learned potential and then loosely by DFT, which in a few left the potential's cell as it was.", "A label such as Li1 counts that element's sites, in the structure's order.", "The formation energy is relative to bcc Li, fcc Ce and orthorhombic S₈.", "Our list of phases has no other structure of this formula, so none was compared.", "r²SCAN leaves the 4f electron of trivalent Ce at the Fermi level, which can make an insulator a metal. A partly filled 4f shell has several states in r²SCAN, and a calculation can end in one that is up to 0.1 eV per atom above the lowest.", "r²SCAN can give a metal moments that are too large, or that the real one lacks, and can choose the wrong order.", "The moment on Ce is the spin alone, without the orbital moment, which opposes the spin and is usually larger."], "caution": "Some of these results are doubtful; see the notes after them.", "structure": {"cell": {"a": 7.926, "c": 18.348}, "sites": [["Li", "3a", 0, 0, 0], ["Li", "3b", 0, 0, 0.5], ["Li", "9d", 0.5, 0, 0.5], ["Ce", "9e", 0.5, 0, 0], ["S", "6c", 0, 0, 0.2463], ["S", "18h", 0.1647, 0.8353, 0.5842]], "relaxed_in": "r²SCAN", "before_relaxation": {"source": "a calculated one from the Alexandria database", "space_group": "R-3m", "cell": {"a": 7.932, "c": 18.281}, "sites": [["Li", "3a", 0, 0, 0], ["Li", "3b", 0, 0, 0.5], ["Li", "9d", 0.5, 0, 0.5], ["Ce", "9e", 0.5, 0, 0], ["S", "6c", 0, 0, 0.2462], ["S", "18h", 0.1649, 0.8351, 0.584]]}}, "values": {"formation_energy_eV_per_atom": -1.829, "energy_above_hull_meV_per_atom": 39, "cohesive_energy_eV_per_atom": 4.54, "band_gap_eV": 0.0, "states_at_fermi_level_per_eV_per_atom": 0.8, "unenhanced_sommerfeld_coefficient_mJ_per_K2_per_mol_of_atoms": 1.88, "density_g_per_cm3": 3.55, "volume_Å3_per_atom": 20.8, "magnetic_order": "ferromagnetic", "kind_of_order_is_decided_in_this_method": false, "net_moment_μB_per_formula_unit": 1.0, "dimensions_of_bonding": 3, "is_polar": false, "nearest_neighbours_Å": {"Li–S": 2.71, "Ce–S": 2.73}, "neighbours": {"Li1": "6 S at 2.76 Å [LiS₆ octahedron]", "Li2": "6 S at 2.74 Å [LiS₆ octahedron]", "Li3": "6 S (2 at 2.71 and 4 at 2.77 Å) [LiS₆ octahedron]", "Ce": "6 S (4 at 2.73 and 2 at 2.79 Å) [CeS₆ octahedron]", "S1": "3 Li at 2.71 Å and 3 Ce at 2.79 Å", "S2": "2 Ce at 2.73 Å and 4 Li (1 at 2.74, 1 at 2.76 and 2 at 2.77 Å)"}, "shortest_distances_of_other_pairs_Å": {"Li–Li": 3.82, "Li–Ce": 3.82, "Ce–Ce": 3.96}, "lowest_mixture_of_other_formulas": [{"formula": "Li2S", "space_group": "Fm-3m", "share_of_atoms": 0.469, "formation_energy_eV_per_atom": -1.511, "structure_is_from": "the Materials Project"}, {"formula": "Ce3S5", "space_group": "Pnma", "share_of_atoms": 0.438, "formation_energy_eV_per_atom": -2.314, "structure_is_by_analogy": true}, {"formula": "CeS3", "space_group": "P2_1/m", "share_of_atoms": 0.094, "formation_energy_eV_per_atom": -1.567, "structure_is_by_analogy": true}], "energy_above_that_mixture_meV_per_atom": 39}, "notes_on_the_results": {"notes": ["The states at the Fermi level are averaged over about 0.1 eV. Its bands overlap so little that this average may be what gives it most of them, so they and the Sommerfeld coefficient are only rough.", "Through their 6 S, Li1 and Li2 each share edges with 6 Li and 6 Ce, and corners with 6 Li (Li–S–Li 179°). Through its 6 S, Li3 shares edges with 8 Li and 4 Ce, and corners with 6 Ce. Through its 6 S, Ce shares edges with 8 Li and 4 Ce, and corners with 6 Li.", "The relaxed crystal is itself among the listed phases, one from Alexandria.", "The magnetic order is undecided, since the lowest states are too close to rank with confidence.", "Any gap is under 0.05 eV, as the valence and conduction bands touch or nearly do. They are at most 0.01 eV apart."]}, "run_times": {"relaxation_and_ground_state": ["The learned potential PET-MAD, first guess at the structure, which DFT may not use (16 atoms): 11 s on 4 vCPUs (AMD EPYC).", "r²SCAN single point, 2 runs (16 atoms): 14 s (3×3×3 k-mesh, spin-polarised) and 14 s (5×5×5 k-mesh, light settings) on 4 vCPUs (Intel Xeon).", "r²SCAN single point, 11 runs (spin-polarised): from 6 s (16 atoms, 6×6×6 k-mesh, light settings) to 61 s (32 atoms, 98 k-points, light settings) on 16 vCPUs, summing to 4.5 min.", "r²SCAN relaxation (16 atoms, 5×5×5 k-mesh, spin-polarised, 5 steps): 10 s on 16 vCPUs (AMD EPYC).", "r²SCAN single point with band energies, 3 runs (16 atoms, 400 k-points, spin-polarised): from 15 s (bands at 22 k-points) to 34 s (bands at 21 k-points) on 16 vCPUs, summing to 75 s.", "Together these used 97 vCPU-minutes."]}}